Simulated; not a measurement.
{"material": "amorphous Ta₀.₆Nb₀.₄O₁.₅₂N₀.₆₅ on GaN", "family": "amorphous insulators on GaN and silicon carbide", "design": {"channel": "GaN", "host": "Ta", "guest": "Nb", "share": 0.4, "nitrogen": 0.3}, "what": "one periodic stack of amorphous Ta₀.₆Nb₀.₄O₁.₅₂N₀.₆₅ and GaN(0001), with two interfaces", "formula": "Ga120Nb14Ta21H18N145O59", "method": "Quenched from the melt with the learned potential PET-MAD, and partly relaxed in r²SCAN with the channel's inner planes held. The barriers use this stack's line-up, HSE06 edges for the channel, and dielectric-dependent PBE0 edges for the vibrating glass. The channel is two mirrored halves, whose backs are capped with hydrogen and face each other across a gap.", "check_against_measurements": {"summary": "Barriers for holes were compared with 18 photoemission values from three groups, mostly of simple oxides on GaN. A change of insulator within one group's values was 0.63 eV off, against 1.03 eV for predicting no change, but among the metal oxides alone it was hardly better than predicting no change. Barriers for electrons failed the same check (1.6 eV off, no better than no change), and oxynitrides, the interface's own dipole and the other properties are unchecked.", "properties": {"barrier for holes": {"bar": "missed, with an error in a change of 0.63 eV, where 0.5 was allowed and predicting no change gives 1.03", "least_change_taken_as_resolved": "0.65 eV"}}, "failed": {"barrier for electrons": "an error in a change of 1.63 eV, against a bar of 0.50 and 1.60 for predicting no change"}}, "known_limit": "Against 12 measured cases on GaN and SiC, ten of this method's conduction edges were within about 0.8 eV, as often high as low. MgO's was about 3 eV too low, and that of an oxide of Al and Ti 1.5 eV too high. So a change in the barrier for electrons between insulators was no better than predicting none.", "caveats": ["By our own rule, a cell is partly crystallised if its cations' strongest Bragg peak is over half a perfect crystal's. Glassy ones have 0.15 to 0.4 of it, and some lie between.", "The hybrid's gaps of these glasses can miss those of real films by about 2 eV either way. Silica's is 9.9 eV against a measured 8.9 (Afanas'ev and Stesmans, 2000), and MgO's barriers on GaN are 2.3 eV for holes and 0.1 for electrons, against a measured 1.2 and 2.8 (Supardan and colleagues, 2019)."], "against_photoemission": "This very pair wasn't compared. In the check's Ta₂O₅ on GaN, the insulator's conduction edge over the channel's valence edge is 0.78 eV above one group's measured value, and the barrier for holes is 0.44 eV above one group's measured value. Nitrogen moves the valence edge, and this design may miss by another amount.", "quench_ps": 13.8, "partly_crystallised": false, "strongest_bragg_peak_of_the_cations": 0.186, "barriers_ev": {"electrons": 0.032, "holes": 0.314}, "r2scan_gap_at_one_k_point_ev": 2.161, "largest_force_left_ev_angstrom": 0.106, "structure_from_learned_potential": {"lattice_angstrom": [[9.567, 5.524, 0.0], [-9.567, 5.524, 0.0], [0.0, 0.0, 46.89]], "sites_fractional": [["Ga", 0.9986, 0.5076, 0.6002], ["Ga", 0.1691, 0.8536, 0.6002], ["Ga", 0.0187, 0.009, 0.5974], ["Ga", 0.1659, 0.3461, 0.5976], ["Ga", 0.3305, 0.6723, 0.5974], ["Ga", 0.312, 0.1555, 0.5975], ["Ga", 0.4895, 0.4979, 0.5987], ["Ga", 0.6744, 0.8375, 0.5956], ["Ga", 0.5003, 0.9997, 0.5989], ["Ga", 0.6581, 0.3362, 0.5999], ["Ga", 0.8323, 0.6681, 0.5961], ["Ga", 0.8363, 0.1727, 0.5981], ["N", 0.1634, 0.6745, 0.5854], ["N", 0.3398, 0.0034, 0.5841], ["N", 0.1656, 0.1853, 0.5823], ["N", 0.3312, 0.5078, 0.5837], ["N", 0.5051, 0.8366, 0.5848], ["N", 0.4878, 0.3275, 0.5856], ["N", 0.662, 0.6622, 0.5846], ["N", 0.8437, 0.0089, 0.5849], ["N", 0.6655, 0.1701, 0.5868], ["N", 0.8283, 0.498, 0.5853], ["N", 0.9965, 0.833, 0.5832], ["N", 0.9982, 0.3429, 0.5846], ["Ga", 0.1654, 0.6674, 0.5438], ["Ga", 0.3338, 0.9996, 0.5429], ["Ga", 0.1667, 0.1693, 0.542], ["Ga", 0.3329, 0.5006, 0.5427], ["Ga", 0.5001, 0.8336, 0.5429], ["Ga", 0.4981, 0.3322, 0.5437], ["Ga", 0.6658, 0.6652, 0.5428], ["Ga", 0.8361, 0.0022, 0.5431], ["Ga", 0.666, 0.1672, 0.5439], ["Ga", 0.8332, 0.499, 0.5434], ["Ga", 0.0005, 0.8334, 0.5424], ["Ga", 0.0005, 0.3352, 0.5432], ["N", 0.0, 0.5, 0.5293], ["N", 0.1667, 0.8333, 0.5293], ["N", 0.0, 0.0, 0.5293], ["N", 0.1667, 0.3333, 0.5293], ["N", 0.3333, 0.6667, 0.5293], ["N", 0.3333, 0.1667, 0.5293], ["N", 0.5, 0.5, 0.5293], ["N", 0.6667, 0.8333, 0.5293], ["N", 0.5, 0.0, 0.5293], ["N", 0.6667, 0.3333, 0.5293], ["N", 0.8333, 0.6667, 0.5293], ["N", 0.8333, 0.1667, 0.5293], ["Ga", 0.0, 0.5, 0.4876], ["Ga", 0.1667, 0.8333, 0.4876], ["Ga", 0.0, 0.0, 0.4876], ["Ga", 0.1667, 0.3333, 0.4876], ["Ga", 0.3333, 0.6667, 0.4876], ["Ga", 0.3333, 0.1667, 0.4876], ["Ga", 0.5, 0.5, 0.4876], ["Ga", 0.6667, 0.8333, 0.4876], ["Ga", 0.5, 0.0, 0.4876], ["Ga", 0.6667, 0.3333, 0.4876], ["Ga", 0.8333, 0.6667, 0.4876], ["Ga", 0.8333, 0.1667, 0.4876], ["N", 0.1667, 0.6667, 0.4739], ["N", 0.3333, 1.0, 0.4739], ["N", 0.1667, 0.1667, 0.4739], ["N", 0.3333, 0.5, 0.4739], ["N", 0.5, 0.8333, 0.4739], ["N", 0.5, 0.3333, 0.4739], ["N", 0.6667, 0.6667, 0.4739], ["N", 0.8333, 1.0, 0.4739], ["N", 0.6667, 0.1667, 0.4739], ["N", 0.8333, 0.5, 0.4739], ["N", 0.0, 0.8333, 0.4739], ["N", 1.0, 0.3333, 0.4739], ["Ga", 0.1667, 0.6667, 0.4322], ["Ga", 0.3333, 1.0, 0.4322], ["Ga", 0.1667, 0.1667, 0.4322], ["Ga", 0.3333, 0.5, 0.4322], ["Ga", 0.5, 0.8333, 0.4322], ["Ga", 0.5, 0.3333, 0.4322], ["Ga", 0.6667, 0.6667, 0.4322], ["Ga", 0.8333, 1.0, 0.4322], ["Ga", 0.6667, 0.1667, 0.4322], ["Ga", 0.8333, 0.5, 0.4322], ["Ga", 0.0, 0.8333, 0.4322], ["Ga", 1.0, 0.3333, 0.4322], ["N", 0.0, 0.5, 0.4186], ["N", 0.1667, 0.8333, 0.4186], ["N", 0.0, 0.0, 0.4186], ["N", 0.1667, 0.3333, 0.4186], ["N", 0.3333, 0.6667, 0.4186], ["N", 0.3333, 0.1667, 0.4186], ["N", 0.5, 0.5, 0.4186], ["N", 0.6667, 0.8333, 0.4186], ["N", 0.5, 0.0, 0.4186], ["N", 0.6667, 0.3333, 0.4186], ["N", 0.8333, 0.6667, 0.4186], ["N", 0.8333, 0.1667, 0.4186], ["Ga", 0.0, 0.5, 0.3768], ["Ga", 0.1667, 0.8333, 0.3768], ["Ga", 0.0, 0.0, 0.3768], ["Ga", 0.1667, 0.3333, 0.3768], ["Ga", 0.3333, 0.6667, 0.3768], ["Ga", 0.3333, 0.1667, 0.3768], ["Ga", 0.5, 0.5, 0.3768], ["Ga", 0.6667, 0.8333, 0.3768], ["Ga", 0.5, 0.0, 0.3768], ["Ga", 0.6667, 0.3333, 0.3768], ["Ga", 0.8333, 0.6667, 0.3768], ["Ga", 0.8333, 0.1667, 0.3768], ["N", 0.1667, 0.6667, 0.3632], ["N", 0.3333, 1.0, 0.3632], ["N", 0.1667, 0.1667, 0.3632], ["N", 0.3333, 0.5, 0.3632], ["N", 0.5, 0.8333, 0.3632], ["N", 0.5, 0.3333, 0.3632], ["N", 0.6667, 0.6667, 0.3632], ["N", 0.8333, 1.0, 0.3632], ["N", 0.6667, 0.1667, 0.3632], ["N", 0.8333, 0.5, 0.3632], ["N", 0.0, 0.8333, 0.3632], ["N", 1.0, 0.3333, 0.3632], ["H", 0.3333, 1.0, 0.3414], ["H", 0.1667, 0.1667, 0.3414], ["H", 0.3333, 0.5, 0.3414], ["H", 0.5, 0.8333, 0.3414], ["H", 0.6667, 0.6667, 0.3414], ["H", 0.6667, 0.1667, 0.3414], ["H", 0.8333, 0.5, 0.3414], ["H", 0.0, 0.8333, 0.3414], ["H", 1.0, 0.3333, 0.3414], ["Ga", 0.0004, 0.4989, 0.9984], ["Ga", 0.1666, 0.8327, 0.999], ["Ga", 0.0018, 0.9972, 0.0002], ["Ga", 0.1711, 0.3319, 0.001], ["Ga", 0.3348, 0.6615, 0.9989], ["Ga", 0.3359, 0.1636, 0.0041], ["Ga", 0.5062, 0.5011, 0.0005], ["Ga", 0.6682, 0.8292, 0.9999], ["Ga", 0.5022, 0.9993, 0.0009], ["Ga", 0.6708, 0.335, 0.0013], ["Ga", 0.8368, 0.6647, 0.9982], ["Ga", 0.839, 0.1676, 0.0014], ["N", 0.1682, 0.6648, 0.0119], ["N", 0.3345, 0.9943, 0.0146], ["N", 0.1671, 0.1635, 0.0148], ["N", 0.3372, 0.4982, 0.0138], ["N", 0.5, 0.8302, 0.0131], ["N", 0.5036, 0.3335, 0.0146], ["N", 0.6732, 0.6676, 0.0143], ["N", 0.8355, 0.998, 0.0137], ["N", 0.6705, 0.1676, 0.0142], ["N", 0.8363, 0.5001, 0.0136], ["N", 0.9999, 0.8307, 0.0137], ["N", 0.0049, 0.3357, 0.013], ["Ga", 0.1669, 0.6665, 0.0544], ["Ga", 0.333, 0.998, 0.0559], ["Ga", 0.1658, 0.1659, 0.056], ["Ga", 0.3342, 0.5001, 0.0553], ["Ga", 0.4999, 0.8324, 0.055], ["Ga", 0.5011, 0.3344, 0.056], ["Ga", 0.6683, 0.6672, 0.0553], ["Ga", 0.8337, 0.9992, 0.0553], ["Ga", 0.6672, 0.1669, 0.0557], ["Ga", 0.8342, 0.5009, 0.0552], ["Ga", 0.9996, 0.8327, 0.0551], ["Ga", 0.0008, 0.3343, 0.0552], ["N", 0.0, 0.5, 0.069], ["N", 0.1667, 0.8333, 0.069], ["N", 0.0, 0.0, 0.069], ["N", 0.1667, 0.3333, 0.069], ["N", 0.3333, 0.6667, 0.069], ["N", 0.3333, 0.1667, 0.069], ["N", 0.5, 0.5, 0.069], ["N", 0.6667, 0.8333, 0.069], ["N", 0.5, 0.0, 0.069], ["N", 0.6667, 0.3333, 0.069], ["N", 0.8333, 0.6667, 0.069], ["N", 0.8333, 0.1667, 0.069], ["Ga", 0.0, 0.5, 0.1108], ["Ga", 0.1667, 0.8333, 0.1108], ["Ga", 0.0, 0.0, 0.1108], ["Ga", 0.1667, 0.3333, 0.1108], ["Ga", 0.3333, 0.6667, 0.1108], ["Ga", 0.3333, 0.1667, 0.1108], ["Ga", 0.5, 0.5, 0.1108], ["Ga", 0.6667, 0.8333, 0.1108], ["Ga", 0.5, 0.0, 0.1108], ["Ga", 0.6667, 0.3333, 0.1108], ["Ga", 0.8333, 0.6667, 0.1108], ["Ga", 0.8333, 0.1667, 0.1108], ["N", 0.1667, 0.6667, 0.1244], ["N", 0.3333, 1.0, 0.1244], ["N", 0.1667, 0.1667, 0.1244], ["N", 0.3333, 0.5, 0.1244], ["N", 0.5, 0.8333, 0.1244], ["N", 0.5, 0.3333, 0.1244], ["N", 0.6667, 0.6667, 0.1244], ["N", 0.8333, 1.0, 0.1244], ["N", 0.6667, 0.1667, 0.1244], ["N", 0.8333, 0.5, 0.1244], ["N", 0.0, 0.8333, 0.1244], ["N", 1.0, 0.3333, 0.1244], ["Ga", 0.1667, 0.6667, 0.1662], ["Ga", 0.3333, 1.0, 0.1662], ["Ga", 0.1667, 0.1667, 0.1662], ["Ga", 0.3333, 0.5, 0.1662], ["Ga", 0.5, 0.8333, 0.1662], ["Ga", 0.5, 0.3333, 0.1662], ["Ga", 0.6667, 0.6667, 0.1662], ["Ga", 0.8333, 1.0, 0.1662], ["Ga", 0.6667, 0.1667, 0.1662], ["Ga", 0.8333, 0.5, 0.1662], ["Ga", 0.0, 0.8333, 0.1662], ["Ga", 1.0, 0.3333, 0.1662], ["N", 0.0, 0.5, 0.1798], ["N", 0.1667, 0.8333, 0.1798], ["N", 0.0, 0.0, 0.1798], ["N", 0.1667, 0.3333, 0.1798], ["N", 0.3333, 0.6667, 0.1798], ["N", 0.3333, 0.1667, 0.1798], ["N", 0.5, 0.5, 0.1798], ["N", 0.6667, 0.8333, 0.1798], ["N", 0.5, 0.0, 0.1798], ["N", 0.6667, 0.3333, 0.1798], ["N", 0.8333, 0.6667, 0.1798], ["N", 0.8333, 0.1667, 0.1798], ["Ga", 0.0, 0.5, 0.2216], ["Ga", 0.1667, 0.8333, 0.2216], ["Ga", 0.0, 0.0, 0.2216], ["Ga", 0.1667, 0.3333, 0.2216], ["Ga", 0.3333, 0.6667, 0.2216], ["Ga", 0.3333, 0.1667, 0.2216], ["Ga", 0.5, 0.5, 0.2216], ["Ga", 0.6667, 0.8333, 0.2216], ["Ga", 0.5, 0.0, 0.2216], ["Ga", 0.6667, 0.3333, 0.2216], ["Ga", 0.8333, 0.6667, 0.2216], ["Ga", 0.8333, 0.1667, 0.2216], ["N", 0.1667, 0.6667, 0.2352], ["N", 0.3333, 1.0, 0.2352], ["N", 0.1667, 0.1667, 0.2352], ["N", 0.3333, 0.5, 0.2352], ["N", 0.5, 0.8333, 0.2352], ["N", 0.5, 0.3333, 0.2352], ["N", 0.6667, 0.6667, 0.2352], ["N", 0.8333, 1.0, 0.2352], ["N", 0.6667, 0.1667, 0.2352], ["N", 0.8333, 0.5, 0.2352], ["N", 0.0, 0.8333, 0.2352], ["N", 1.0, 0.3333, 0.2352], ["H", 0.3333, 1.0, 0.257], ["H", 0.1667, 0.1667, 0.257], ["H", 0.3333, 0.5, 0.257], ["H", 0.5, 0.8333, 0.257], ["H", 0.6667, 0.6667, 0.257], ["H", 0.6667, 0.1667, 0.257], ["H", 0.8333, 0.5, 0.257], ["H", 0.0, 0.8333, 0.257], ["H", 1.0, 0.3333, 0.257], ["O", 0.6826, 0.5206, 0.9106], ["O", 0.5087, 0.1647, 0.9045], ["O", 0.4131, 0.7053, 0.6842], ["Ta", 0.3871, 0.753, 0.7752], ["Nb", 0.5654, 0.5131, 0.8793], ["Ta", 0.202, 0.1713, 0.9433], ["N", 0.7773, 0.1525, 0.8041], ["N", 0.1469, 0.0457, 0.7852], ["Ta", 0.3764, 0.9679, 0.8349], ["O", 0.7074, 0.8972, 0.6902], ["N", 0.1738, 0.2147, 0.8656], ["O", 0.3302, 0.2717, 0.9138], ["Nb", 0.1021, 0.8504, 0.7802], ["Nb", 0.2829, 0.1441, 0.8799], ["N", 0.8945, 0.4565, 0.8072], ["N", 0.9645, 0.8587, 0.6798], ["N", 0.9254, 0.7404, 0.7974], ["Ta", 0.7179, 0.8963, 0.7303], ["O", 0.157, 0.3718, 0.6381], ["N", 0.3441, 0.1576, 0.9636], ["O", 0.6456, 0.4638, 0.8047], ["O", 0.3257, 0.626, 0.9601], ["O", 0.7037, 0.3059, 0.8476], ["N", 0.9909, 0.5118, 0.6437], ["Ta", 0.7994, 0.0426, 0.8335], ["O", 0.1998, 0.594, 0.7881], ["O", 0.9644, 0.487, 0.9591], ["Nb", 0.1917, 0.413, 0.8613], ["Nb", 0.559, 0.4399, 0.6649], ["Nb", 0.6873, 0.2561, 0.8035], ["O", 0.3308, 0.668, 0.6369], ["O", 0.4474, 0.9583, 0.6975], ["N", 0.4484, 0.8647, 0.8068], ["O", 0.8342, 0.1518, 0.9619], ["N", 0.1044, 0.3314, 0.8219], ["O", 0.1793, 0.3062, 0.9621], ["Ta", 0.1476, 0.7151, 0.8761], ["Ta", 0.1503, 0.1593, 0.8225], ["Nb", 0.7822, 0.8089, 0.667], ["N", 0.4729, 0.4025, 0.7515], ["O", 0.8765, 0.6931, 0.6356], ["O", 0.145, 0.0177, 0.912], ["Ta", 0.3338, 0.5936, 0.9216], ["O", 0.2041, 0.856, 0.8111], ["Nb", 0.5089, 0.1804, 0.9437], ["N", 0.3747, 0.1304, 0.7381], ["N", 0.0099, 0.6763, 0.9104], ["N", 0.8058, 0.789, 0.7354], ["O", 0.4965, 0.1266, 0.8108], ["O", 0.1646, 0.0229, 0.6221], ["N", 0.8442, 0.084, 0.7403], ["O", 0.1389, 0.8372, 0.9607], ["O", 0.4742, 0.9603, 0.6384], ["Ta", 0.9946, 0.3425, 0.6609], ["O", 0.6798, 0.0427, 0.9069], ["O", 0.4037, 0.4362, 0.6898], ["O", 0.1886, 0.7971, 0.6905], ["Ta", 0.9536, 0.7829, 0.7172], ["N", 0.665, 0.8318, 0.9588], ["N", 0.5185, 0.6299, 0.9078], ["O", 0.9249, 0.6045, 0.6959], ["O", 0.1879, 0.8011, 0.6388], ["O", 0.151, 0.2488, 0.7391], ["Ta", 0.689, 0.1983, 0.8794], ["O", 0.5328, 0.0391, 0.8599], ["Ta", 0.4649, 0.7222, 0.8337], ["O", 0.7961, 0.3499, 0.9066], ["Ta", 0.008, 0.8326, 0.9336], ["Nb", 0.9224, 0.495, 0.7298], ["O", 0.2784, 0.7105, 0.9058], ["O", 0.5469, 0.5339, 0.9626], ["O", 0.8337, 0.162, 0.8648], ["O", 0.6642, 0.3367, 0.9603], ["O", 0.7563, 0.4706, 0.7385], ["Ta", 0.2677, 0.2034, 0.7601], ["Ta", 0.8438, 0.5946, 0.8236], ["O", 0.2448, 0.9196, 0.872], ["O", 0.8418, 0.8222, 0.9173], ["O", 0.6392, 0.3758, 0.638], ["O", 0.3261, 0.7663, 0.851], ["Nb", 0.3591, 0.8267, 0.6642], ["N", 0.9561, 0.0303, 0.8261], ["N", 0.2923, 0.8399, 0.7548], ["O", 0.1105, 0.5281, 0.8643], ["O", 0.1161, 0.9326, 0.7335], ["O", 0.4656, 0.3292, 0.8687], ["O", 0.9947, 0.3885, 0.7537], ["O", 0.8616, 0.2081, 0.637], ["O", 0.1598, 0.4558, 0.6878], ["Ta", 0.6716, 0.6772, 0.9373], ["O", 0.0286, 0.0059, 0.96], ["O", 0.648, 0.2464, 0.7632], ["N", 0.3134, 0.3089, 0.7971], ["O", 0.9817, 0.1823, 0.6854], ["O", 0.7359, 0.85, 0.6328], ["Nb", 0.8642, 0.5142, 0.9307], ["O", 0.9037, 0.3526, 0.7015], ["Ta", 0.0398, 0.4238, 0.7953], ["Ta", 0.556, 0.3027, 0.735], ["Nb", 0.3296, 0.5212, 0.6669], ["O", 0.9904, 0.6719, 0.8513], ["O", 0.5443, 0.8183, 0.7491], ["Nb", 0.0136, 0.6842, 0.6579], ["O", 0.6503, 0.8526, 0.8428], ["O", 0.2025, 0.4259, 0.9049], ["O", 0.6848, 0.6215, 0.6787], ["O", 0.286, 0.0995, 0.8382], ["O", 0.5663, 0.3149, 0.6952], ["O", 0.0171, 0.6759, 0.7468], ["N", 0.3852, 0.5385, 0.8551], ["Nb", 0.9852, 0.2372, 0.7225], ["Ta", 0.3025, 0.9375, 0.722], ["N", 0.5281, 0.0289, 0.9598], ["Ta", 0.6818, 0.0055, 0.9444], ["Ta", 0.4888, 0.4703, 0.7898], ["N", 0.844, 0.6631, 0.9567], ["N", 0.4537, 0.483, 0.6382], ["O", 0.7043, 0.6038, 0.8523], ["N", 0.4678, 0.6342, 0.7968]]}, "structure_after_r2scan": {"lattice_angstrom": [[9.567, 5.524, 0.0], [-9.567, 5.524, 0.0], [0.0, 0.0, 46.89]], "sites_fractional": [["Ga", 0.9995, 0.5047, 0.6003], ["Ga", 0.1692, 0.852, 0.6007], ["Ga", 0.0169, 0.0063, 0.5981], ["Ga", 0.166, 0.343, 0.5976], ["Ga", 0.3315, 0.6704, 0.5974], ["Ga", 0.3122, 0.1538, 0.5978], ["Ga", 0.4913, 0.4968, 0.5987], ["Ga", 0.6791, 0.8373, 0.5966], ["Ga", 0.501, 0.9976, 0.5993], ["Ga", 0.6577, 0.333, 0.5996], ["Ga", 0.8337, 0.6661, 0.5962], ["Ga", 0.8368, 0.171, 0.5978], ["N", 0.1643, 0.673, 0.5855], ["N", 0.3402, 0.0014, 0.5843], ["N", 0.1651, 0.1819, 0.5824], ["N", 0.3317, 0.5056, 0.5838], ["N", 0.5075, 0.835, 0.5855], ["N", 0.4881, 0.3262, 0.5856], ["N", 0.6637, 0.6616, 0.5847], ["N", 0.8443, 0.0084, 0.5845], ["N", 0.6655, 0.1678, 0.5867], ["N", 0.8289, 0.4958, 0.5854], ["N", 0.9974, 0.8316, 0.5835], ["N", 0.9994, 0.3413, 0.5846], ["Ga", 0.1654, 0.6673, 0.544], ["Ga", 0.3339, 0.9994, 0.5431], ["Ga", 0.1665, 0.1689, 0.542], ["Ga", 0.3329, 0.5003, 0.5428], ["Ga", 0.5007, 0.8335, 0.5433], ["Ga", 0.4979, 0.332, 0.5437], ["Ga", 0.6659, 0.6653, 0.5429], ["Ga", 0.8361, 0.002, 0.543], ["Ga", 0.666, 0.1668, 0.5439], ["Ga", 0.8333, 0.4988, 0.5434], ["Ga", 0.0006, 0.8334, 0.5426], ["Ga", 0.0007, 0.3351, 0.5432], ["N", 0.0, 0.5, 0.5293], ["N", 0.1667, 0.8333, 0.5293], ["N", 0.0, 0.0, 0.5293], ["N", 0.1667, 0.3333, 0.5293], ["N", 0.3333, 0.6667, 0.5293], ["N", 0.3333, 0.1667, 0.5293], ["N", 0.5, 0.5, 0.5293], ["N", 0.6667, 0.8333, 0.5293], ["N", 0.5, 0.0, 0.5293], ["N", 0.6667, 0.3333, 0.5293], ["N", 0.8333, 0.6667, 0.5293], ["N", 0.8333, 0.1667, 0.5293], ["Ga", 0.0, 0.5, 0.4876], ["Ga", 0.1667, 0.8333, 0.4876], ["Ga", 0.0, 0.0, 0.4876], ["Ga", 0.1667, 0.3333, 0.4876], ["Ga", 0.3333, 0.6667, 0.4876], ["Ga", 0.3333, 0.1667, 0.4876], ["Ga", 0.5, 0.5, 0.4876], ["Ga", 0.6667, 0.8333, 0.4876], ["Ga", 0.5, 0.0, 0.4876], ["Ga", 0.6667, 0.3333, 0.4876], ["Ga", 0.8333, 0.6667, 0.4876], ["Ga", 0.8333, 0.1667, 0.4876], ["N", 0.1667, 0.6667, 0.4739], ["N", 0.3333, 1.0, 0.4739], ["N", 0.1667, 0.1667, 0.4739], ["N", 0.3333, 0.5, 0.4739], ["N", 0.5, 0.8333, 0.4739], ["N", 0.5, 0.3333, 0.4739], ["N", 0.6667, 0.6667, 0.4739], ["N", 0.8333, 1.0, 0.4739], ["N", 0.6667, 0.1667, 0.4739], ["N", 0.8333, 0.5, 0.4739], ["N", 0.0, 0.8333, 0.4739], ["N", 1.0, 0.3333, 0.4739], ["Ga", 0.1667, 0.6667, 0.4322], ["Ga", 0.3333, 1.0, 0.4322], ["Ga", 0.1667, 0.1667, 0.4322], ["Ga", 0.3333, 0.5, 0.4322], ["Ga", 0.5, 0.8333, 0.4322], ["Ga", 0.5, 0.3333, 0.4322], ["Ga", 0.6667, 0.6667, 0.4322], ["Ga", 0.8333, 1.0, 0.4322], ["Ga", 0.6667, 0.1667, 0.4322], ["Ga", 0.8333, 0.5, 0.4322], ["Ga", 0.0, 0.8333, 0.4322], ["Ga", 1.0, 0.3333, 0.4322], ["N", 0.0, 0.5, 0.4186], ["N", 0.1667, 0.8333, 0.4186], ["N", 0.0, 0.0, 0.4186], ["N", 0.1667, 0.3333, 0.4186], ["N", 0.3333, 0.6667, 0.4186], ["N", 0.3333, 0.1667, 0.4186], ["N", 0.5, 0.5, 0.4186], ["N", 0.6667, 0.8333, 0.4186], ["N", 0.5, 0.0, 0.4186], ["N", 0.6667, 0.3333, 0.4186], ["N", 0.8333, 0.6667, 0.4186], ["N", 0.8333, 0.1667, 0.4186], ["Ga", 0.0, 0.5, 0.3768], ["Ga", 0.1667, 0.8333, 0.3768], ["Ga", 0.0, 0.0, 0.3768], ["Ga", 0.1667, 0.3333, 0.3768], ["Ga", 0.3333, 0.6667, 0.3768], ["Ga", 0.3333, 0.1667, 0.3768], ["Ga", 0.5, 0.5, 0.3768], ["Ga", 0.6667, 0.8333, 0.3768], ["Ga", 0.5, 0.0, 0.3768], ["Ga", 0.6667, 0.3333, 0.3768], ["Ga", 0.8333, 0.6667, 0.3768], ["Ga", 0.8333, 0.1667, 0.3768], ["N", 0.1667, 0.6667, 0.3632], ["N", 0.3333, 1.0, 0.3632], ["N", 0.1667, 0.1667, 0.3632], ["N", 0.3333, 0.5, 0.3632], ["N", 0.5, 0.8333, 0.3632], ["N", 0.5, 0.3333, 0.3632], ["N", 0.6667, 0.6667, 0.3632], ["N", 0.8333, 1.0, 0.3632], ["N", 0.6667, 0.1667, 0.3632], ["N", 0.8333, 0.5, 0.3632], ["N", 0.0, 0.8333, 0.3632], ["N", 1.0, 0.3333, 0.3632], ["H", 0.3333, 1.0, 0.3414], ["H", 0.1667, 0.1667, 0.3414], ["H", 0.3333, 0.5, 0.3414], ["H", 0.5, 0.8333, 0.3414], ["H", 0.6667, 0.6667, 0.3414], ["H", 0.6667, 0.1667, 0.3414], ["H", 0.8333, 0.5, 0.3414], ["H", 0.0, 0.8333, 0.3414], ["H", 1.0, 0.3333, 0.3414], ["Ga", 0.9972, 0.4967, 0.9981], ["Ga", 0.1649, 0.8313, 0.9993], ["Ga", 0.0012, 0.997, 0.0001], ["Ga", 0.1708, 0.3314, 0.0009], ["Ga", 0.3329, 0.6605, 0.9994], ["Ga", 0.3336, 0.1626, 0.0047], ["Ga", 0.5046, 0.5014, 0.0002], ["Ga", 0.6662, 0.8293, 0.9996], ["Ga", 0.4988, 0.0003, 0.9999], ["Ga", 0.6675, 0.3337, 0.0004], ["Ga", 0.8351, 0.6635, 0.998], ["Ga", 0.8365, 0.1666, 0.0011], ["N", 0.1653, 0.6626, 0.012], ["N", 0.3323, 0.9928, 0.0148], ["N", 0.165, 0.1628, 0.0152], ["N", 0.3363, 0.4973, 0.0142], ["N", 0.4984, 0.8315, 0.0128], ["N", 0.5023, 0.3338, 0.0144], ["N", 0.672, 0.6679, 0.014], ["N", 0.8346, 0.9978, 0.0135], ["N", 0.6683, 0.1673, 0.0138], ["N", 0.8337, 0.4983, 0.0134], ["N", 0.9984, 0.83, 0.0136], ["N", 0.0036, 0.3344, 0.0128], ["Ga", 0.1663, 0.666, 0.0544], ["Ga", 0.333, 0.9977, 0.056], ["Ga", 0.1654, 0.166, 0.0562], ["Ga", 0.3341, 0.4998, 0.0554], ["Ga", 0.4997, 0.833, 0.0548], ["Ga", 0.5013, 0.3347, 0.0558], ["Ga", 0.6683, 0.6673, 0.0552], ["Ga", 0.8336, 0.9992, 0.0552], ["Ga", 0.6666, 0.1669, 0.0554], ["Ga", 0.8336, 0.5005, 0.055], ["Ga", 0.9992, 0.8326, 0.055], ["Ga", 0.0007, 0.3342, 0.055], ["N", 0.0, 0.5, 0.069], ["N", 0.1667, 0.8333, 0.069], ["N", 0.0, 0.0, 0.069], ["N", 0.1667, 0.3333, 0.069], ["N", 0.3333, 0.6667, 0.069], ["N", 0.3333, 0.1667, 0.069], ["N", 0.5, 0.5, 0.069], ["N", 0.6667, 0.8333, 0.069], ["N", 0.5, 0.0, 0.069], ["N", 0.6667, 0.3333, 0.069], ["N", 0.8333, 0.6667, 0.069], ["N", 0.8333, 0.1667, 0.069], ["Ga", 0.0, 0.5, 0.1108], ["Ga", 0.1667, 0.8333, 0.1108], ["Ga", 0.0, 0.0, 0.1108], ["Ga", 0.1667, 0.3333, 0.1108], ["Ga", 0.3333, 0.6667, 0.1108], ["Ga", 0.3333, 0.1667, 0.1108], ["Ga", 0.5, 0.5, 0.1108], ["Ga", 0.6667, 0.8333, 0.1108], ["Ga", 0.5, 0.0, 0.1108], ["Ga", 0.6667, 0.3333, 0.1108], ["Ga", 0.8333, 0.6667, 0.1108], ["Ga", 0.8333, 0.1667, 0.1108], ["N", 0.1667, 0.6667, 0.1244], ["N", 0.3333, 1.0, 0.1244], ["N", 0.1667, 0.1667, 0.1244], ["N", 0.3333, 0.5, 0.1244], ["N", 0.5, 0.8333, 0.1244], ["N", 0.5, 0.3333, 0.1244], ["N", 0.6667, 0.6667, 0.1244], ["N", 0.8333, 1.0, 0.1244], ["N", 0.6667, 0.1667, 0.1244], ["N", 0.8333, 0.5, 0.1244], ["N", 0.0, 0.8333, 0.1244], ["N", 1.0, 0.3333, 0.1244], ["Ga", 0.1667, 0.6667, 0.1662], ["Ga", 0.3333, 1.0, 0.1662], ["Ga", 0.1667, 0.1667, 0.1662], ["Ga", 0.3333, 0.5, 0.1662], ["Ga", 0.5, 0.8333, 0.1662], ["Ga", 0.5, 0.3333, 0.1662], ["Ga", 0.6667, 0.6667, 0.1662], ["Ga", 0.8333, 1.0, 0.1662], ["Ga", 0.6667, 0.1667, 0.1662], ["Ga", 0.8333, 0.5, 0.1662], ["Ga", 0.0, 0.8333, 0.1662], ["Ga", 1.0, 0.3333, 0.1662], ["N", 0.0, 0.5, 0.1798], ["N", 0.1667, 0.8333, 0.1798], ["N", 0.0, 0.0, 0.1798], ["N", 0.1667, 0.3333, 0.1798], ["N", 0.3333, 0.6667, 0.1798], ["N", 0.3333, 0.1667, 0.1798], ["N", 0.5, 0.5, 0.1798], ["N", 0.6667, 0.8333, 0.1798], ["N", 0.5, 0.0, 0.1798], ["N", 0.6667, 0.3333, 0.1798], ["N", 0.8333, 0.6667, 0.1798], ["N", 0.8333, 0.1667, 0.1798], ["Ga", 0.0, 0.5, 0.2216], ["Ga", 0.1667, 0.8333, 0.2216], ["Ga", 0.0, 0.0, 0.2216], ["Ga", 0.1667, 0.3333, 0.2216], ["Ga", 0.3333, 0.6667, 0.2216], ["Ga", 0.3333, 0.1667, 0.2216], ["Ga", 0.5, 0.5, 0.2216], ["Ga", 0.6667, 0.8333, 0.2216], ["Ga", 0.5, 0.0, 0.2216], ["Ga", 0.6667, 0.3333, 0.2216], ["Ga", 0.8333, 0.6667, 0.2216], ["Ga", 0.8333, 0.1667, 0.2216], ["N", 0.1667, 0.6667, 0.2352], ["N", 0.3333, 1.0, 0.2352], ["N", 0.1667, 0.1667, 0.2352], ["N", 0.3333, 0.5, 0.2352], ["N", 0.5, 0.8333, 0.2352], ["N", 0.5, 0.3333, 0.2352], ["N", 0.6667, 0.6667, 0.2352], ["N", 0.8333, 1.0, 0.2352], ["N", 0.6667, 0.1667, 0.2352], ["N", 0.8333, 0.5, 0.2352], ["N", 0.0, 0.8333, 0.2352], ["N", 1.0, 0.3333, 0.2352], ["H", 0.3333, 1.0, 0.257], ["H", 0.1667, 0.1667, 0.257], ["H", 0.3333, 0.5, 0.257], ["H", 0.5, 0.8333, 0.257], ["H", 0.6667, 0.6667, 0.257], ["H", 0.6667, 0.1667, 0.257], ["H", 0.8333, 0.5, 0.257], ["H", 0.0, 0.8333, 0.257], ["H", 1.0, 0.3333, 0.257], ["O", 0.6811, 0.5172, 0.9108], ["O", 0.4987, 0.1427, 0.902], ["O", 0.4101, 0.6961, 0.6845], ["Ta", 0.3609, 0.7043, 0.7738], ["Nb", 0.5621, 0.5043, 0.8787], ["Ta", 0.1997, 0.1656, 0.9429], ["N", 0.811, 0.1688, 0.8023], ["N", 0.1389, 0.0219, 0.7872], ["Ta", 0.3693, 0.9337, 0.8352], ["O", 0.6887, 0.845, 0.6879], ["N", 0.1866, 0.1983, 0.8677], ["O", 0.3557, 0.2483, 0.9167], ["Nb", 0.0925, 0.8261, 0.7811], ["Nb", 0.2941, 0.1207, 0.8807], ["N", 0.8977, 0.4437, 0.8068], ["N", 0.9606, 0.8345, 0.682], ["N", 0.9154, 0.7182, 0.7982], ["Ta", 0.6886, 0.8469, 0.7279], ["O", 0.1583, 0.3628, 0.6382], ["N", 0.3352, 0.1484, 0.9649], ["O", 0.6429, 0.4276, 0.8045], ["O", 0.3236, 0.6177, 0.9613], ["O", 0.6962, 0.2842, 0.8466], ["N", 0.9928, 0.502, 0.6435], ["Ta", 0.8078, 0.0375, 0.832], ["O", 0.1854, 0.5351, 0.7833], ["O", 0.951, 0.4737, 0.9592], ["Nb", 0.1959, 0.3947, 0.8632], ["Nb", 0.5505, 0.4196, 0.6651], ["Nb", 0.6797, 0.2398, 0.8028], ["O", 0.3309, 0.664, 0.6369], ["O", 0.4428, 0.9426, 0.6993], ["N", 0.4252, 0.8209, 0.8059], ["O", 0.8264, 0.1487, 0.9618], ["N", 0.105, 0.309, 0.8254], ["O", 0.1843, 0.3036, 0.9623], ["Ta", 0.142, 0.6896, 0.8778], ["Ta", 0.1514, 0.1409, 0.8255], ["Nb", 0.786, 0.7776, 0.6648], ["N", 0.4612, 0.38, 0.7517], ["O", 0.8749, 0.681, 0.6359], ["O", 0.1487, 0.0061, 0.9121], ["Ta", 0.3358, 0.5777, 0.9234], ["O", 0.1951, 0.8316, 0.812], ["Nb", 0.4954, 0.1832, 0.9415], ["N", 0.3585, 0.1041, 0.7393], ["N", 0.0028, 0.6643, 0.9106], ["N", 0.7876, 0.7542, 0.7371], ["O", 0.502, 0.0892, 0.8099], ["O", 0.1655, 0.0218, 0.6225], ["N", 0.8108, 0.0402, 0.7361], ["O", 0.1371, 0.8287, 0.9609], ["O", 0.4731, 0.956, 0.6389], ["Ta", 0.9951, 0.3273, 0.6616], ["O", 0.6782, 0.0312, 0.9067], ["O", 0.3974, 0.4236, 0.6896], ["O", 0.1887, 0.7815, 0.6903], ["Ta", 0.937, 0.7503, 0.7192], ["N", 0.6603, 0.8314, 0.9586], ["N", 0.5206, 0.6279, 0.9078], ["O", 0.9332, 0.5848, 0.6964], ["O", 0.1855, 0.7959, 0.6391], ["O", 0.1237, 0.2096, 0.7421], ["Ta", 0.6809, 0.1787, 0.8791], ["O", 0.5285, 0.0167, 0.8598], ["Ta", 0.4683, 0.7042, 0.8325], ["O", 0.7798, 0.3344, 0.9066], ["Ta", 0.0075, 0.8208, 0.9334], ["Nb", 0.9113, 0.4644, 0.7301], ["O", 0.2709, 0.6863, 0.9074], ["O", 0.5431, 0.5351, 0.9623], ["O", 0.8299, 0.1474, 0.8641], ["O", 0.6524, 0.3354, 0.9593], ["O", 0.7407, 0.4411, 0.7339], ["Ta", 0.2524, 0.1749, 0.7618], ["Ta", 0.8404, 0.5735, 0.8246], ["O", 0.242, 0.8942, 0.8729], ["O", 0.8433, 0.8196, 0.9177], ["O", 0.6302, 0.3565, 0.638], ["O", 0.3227, 0.7418, 0.852], ["Nb", 0.3588, 0.8193, 0.6642], ["N", 0.9575, 0.0098, 0.8282], ["N", 0.2784, 0.8072, 0.7554], ["O", 0.1067, 0.5021, 0.8682], ["O", 0.1015, 0.8988, 0.7355], ["O", 0.4691, 0.3206, 0.8693], ["O", 0.9654, 0.3456, 0.7534], ["O", 0.8628, 0.2002, 0.6366], ["O", 0.1583, 0.4535, 0.687], ["Ta", 0.672, 0.679, 0.9371], ["O", 0.0317, 0.0032, 0.96], ["O", 0.6375, 0.2286, 0.7632], ["N", 0.3088, 0.284, 0.7982], ["O", 0.9868, 0.1694, 0.6852], ["O", 0.7661, 0.8559, 0.6318], ["Nb", 0.8503, 0.4999, 0.9308], ["O", 0.8967, 0.3283, 0.7006], ["Ta", 0.0099, 0.3689, 0.7964], ["Ta", 0.5389, 0.278, 0.7344], ["Nb", 0.3293, 0.5144, 0.6671], ["O", 0.987, 0.6446, 0.8517], ["O", 0.5132, 0.7625, 0.7466], ["Nb", 0.0148, 0.6708, 0.6588], ["O", 0.6537, 0.8496, 0.8388], ["O", 0.2151, 0.4021, 0.9073], ["O", 0.6928, 0.5907, 0.6797], ["O", 0.2942, 0.0789, 0.8393], ["O", 0.536, 0.2816, 0.6947], ["O", 0.9987, 0.6421, 0.7483], ["N", 0.3884, 0.5239, 0.8561], ["Nb", 0.962, 0.1997, 0.7231], ["Ta", 0.2928, 0.912, 0.7231], ["N", 0.5193, 0.0329, 0.9586], ["Ta", 0.6724, 0.0036, 0.9447], ["Ta", 0.4853, 0.4419, 0.7905], ["N", 0.8406, 0.6578, 0.9565], ["N", 0.4605, 0.4843, 0.6384], ["O", 0.699, 0.5884, 0.8508], ["N", 0.4685, 0.6065, 0.7976]]}, "definitions": "The barrier for holes is the channel's valence edge less the insulator's, and that for electrons is the insulator's conduction edge less the channel's. By our own rule, the glass's valence edge passes over one filled level for every 20 anions, which in oxides usually puts it 0.2 to 0.7 eV under the highest, and with nitrogen can put it further. Its conduction edge passes over up to as many empty levels that are spread over fewer than ten atoms.", "run_times": ["r²SCAN and HSE06 on the channel's crystal (4 atoms): 11 s on 16 vCPUs (Intel Xeon).", "melt, quench and vibrations of the glass with PET-MAD, 6 runs (95 atoms): 1,783 to 2,959 s each on 4 vCPUs (AMD EPYC).", "r²SCAN relaxation of the glass in the DFT code, 6 runs (95 atoms): 259 to 1,347 s each on 16 vCPUs (Intel Xeon).", "levels of the glass in the DFT code, once with HSE06 and twice with dielectric-dependent PBE0, 6 runs (95 atoms): 275 to 413 s each on 16 vCPUs (Intel Xeon).", "melt and quench of the insulator on the channel with PET-MAD, 10 runs (287 atoms): 957 to 2,280 s each on 16 vCPUs (AMD EPYC, Intel Xeon).", "r²SCAN relaxation of the stack in the DFT code, 10 runs (377 atoms): 342 to 1,362 s each on 16 vCPUs (Intel Xeon)."]}